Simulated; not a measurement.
{"formula": "Ca8Ga2Al", "space_group": "Immm", "property": "orbital make-up of the electronic states", "method": {"name": "r²SCAN, with Löwdin's projections of the states", "program": "our DFT code", "known_error": "In our tests on 61 crystals, our DFT code and VASP agreed within 0.05 eV on a centre and 1 point on a share nine times in ten, but another choice of orbitals often changes a share by 10 to 60% of itself, and typically moves a centre by 0.1 eV, or by 0.3 for an early metal's d and 0.7 for a metal's p."}, "notes": ["Our DFT code projects the states on free atoms' orbitals, made orthogonal by Löwdin's method, and our own script averages over energy, so counts and shares are approximate.", "A shell's centre is the mean energy of the middle 80% of its filled states, over all its element's atoms, and its marks are the means around their 10% and 90% points. Its count includes its share of the bonds, so a formally empty shell has one too.", "Energies are from the Fermi level, and states are counted down to −17 eV. A shell may have gaps between its marks, so its centre is a mean and needn't be a level. Weight in a distant band can pull a mark far out, and the centre too.", "Densities of states are of both spins, and are converged to about 5%, except beside narrow peaks and in dips. Those at the Fermi level are averaged over about 0.1 eV, so beside a steep edge they take in its tail.", "The rest of the states lies in shells that aren't named, such as most elements' outer s, or in no orbital, as between the atoms. Most metals' empty p shells aren't projected on, so their neighbours' counts and shares take in part of that weight.", "The empty d shell of Ca is projected on for the shares, and not for the counts.", "The d shell of Ca is wide enough to take in part of the neighbours' states, so its weight at the Fermi level can be too high."], "caution": "The crystal's structure or ground state is in some doubt; see the notes after the results.", "structure": {"cell": {"a": 5.198, "b": 8.184, "c": 15.77}, "sites": [["Ca", "4g", 0, 0.3014, 0], ["Ca", "4i", 0, 0, 0.1501], ["Ca", "8l", 0, 0.2196, 0.3405], ["Ga", "4j", 0.5, 0, 0.3124], ["Al", "2b", 0, 0.5, 0.5]], "relaxed_in": "r²SCAN", "starting_structure": "a calculated one from the Alexandria database"}, "values": {"filled_shells": {"Ga 4s": {"electrons_per_atom": 1.6, "centre_eV": -5.81, "lower_mark_eV": -6.3, "upper_mark_eV": -3.7}, "Ga 4p": {"electrons_per_atom": 3.8, "centre_eV": -1.21, "lower_mark_eV": -2.5, "upper_mark_eV": -0.5}, "Al 3p": {"electrons_per_atom": 3.8, "centre_eV": -1.15, "lower_mark_eV": -2.5, "upper_mark_eV": -0.4}}, "states_at_the_fermi_level_per_eV_per_atom": 0.31, "mean_states_per_eV_per_atom_in_ranges_from_the_fermi_level": {"−1.5 to 0 eV": 0.71, "−0.3 to 0 eV": 0.25, "0 to 0.3 eV": 0.44, "0 to 1.5 eV": 0.91}, "shares_at_the_fermi_level_percent": {"Ca 3d": 64, "Ga 4p": 9, "Al 3p": 5, "the rest": 21}, "states_at_the_fermi_level_per_eV_per_atom_of_its_element": {"Ca 3d": 0.27, "Ga 4s": 0.003, "Ga 4p": 0.16, "Al 3p": 0.18}}, "ground_state": {"method": "r²SCAN", "program": "our DFT code", "energy_above_hull_meV_per_atom": 74, "magnetic_order": "ferromagnetic", "kind_of_order_is_decided_in_this_method": false}, "notes_on_the_results": {"notes": ["Within 1.5 eV of the Fermi level the density of states, per eV and atom and averaged over about 0.1 eV, is highest (1.42) at +1.15 eV. Within 1.5 eV of the Fermi level it is lowest (0.25) at −0.20 eV.", "The remaining notes are on the crystal's structure and ground state.", "Another structure of this formula, one from Alexandria in space group C2/m, lies 67 meV per atom below the crystal.", "The magnetic order is undecided, since the lowest states are too close to rank with confidence. DFT often gives a metal weak moments that the real one lacks, so this one's may not be real."]}, "run_times": {"this_property": ["Our DFT code, r²SCAN single point with density of states, 2 runs (11 atoms, 7×7×7 k-mesh, 13×13×13 k-mesh for the density of states, spin-polarised): 94 s to 2.8 min each on 16 vCPUs.", "Of these, the runs added for the analysis of the shells (methods run: r²SCAN) used 25 vCPU-minutes.", "Of these, the runs added for the analysis of the Fermi level (methods run: r²SCAN) used 44 vCPU-minutes.", "A calculation may also rest on runs that weren't added for it."]}}